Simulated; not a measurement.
{"what": "The passage of one Mn atom through monolayer 1T-HfSe₂ with two Se vacancies, one in each face and as close as they can be.", "series": ["Metals through monolayer 1T-HfSe₂ with two Se vacancies, one in each face and as close as they can be (the metal changes)", "Mn through openings in monolayer 1T-HfSe₂ (the opening changes)", "Mn through sheets with two chalcogen vacancies, one in each face and as close as they can be (the sheet changes)"], "method": "Plane-wave PAW DFT in our DFT code, with a smooth cutoff about 480 eV, Gaussian smearing of 0.01 eV, a dipole correction and a search for lower electronic states at each minimum and top. Structures, and every value that names no other method, are from r²SCAN+rVV10 on Γ alone, at its own lattice constant. The values of HSE06+rVV10, rev-vdW-DF2, RPBE are single points at those structures, and not their own minima or saddles. HSE06's rVV10 has our DFT code's own fitted damping. RPBE has no dispersion. Each value under energies includes the change that r²SCAN+rVV10 gave on a Γ-centred 3×3 k-mesh. The periodic cell is neutral, with one guest, and the sheet free-standing, with no substrate, metal film or field. Energies are static, with no zero-point or thermal terms, and with collinear spin and no spin–orbit coupling.", "search": "The learned potential PET-MAD-S 1.6 proposed the structures: it dropped the atom on up to ten spots of each face (or of one, where they're alike) and put it at 16 random places in the sheet, all within 3.5 Å of the defect's middle, and relaxed 9 ways through, of which 2 had their minima relaxed in DFT. The minima and tops given here were then relaxed in r²SCAN+rVV10, with every atom free and the cell fixed, the tops by a climbing elastic band. The atom was also dropped into the widest channel, and straight over the potential's best landing, in r²SCAN+rVV10 itself. The path is the lowest over all those hops, which may be joined through copies by symmetry. Hops that looked far lower than the highest weren't climbed. No path was tried on which the atom stays behind in place of one of the sheet's, so a lower route may exist.", "lab_check": "The barriers are unchecked, as we found no measured one for a metal's passage through a known opening. Against related measurements, mostly on supported sheets or bulk crystals, r²SCAN+rVV10 missed two of our marks. Taking a top under the free atom's energy plus 0.3 eV as passable, it gave 4 of 5 reported outcomes (3 of them inferred with DFT's help), but not the only one that was blocked, Au at bilayer silica. For K on graphene it gave a binding 46% (0.46 eV) stronger, and a height just over 7% lower, than those on graphite, against marks of 25% and 7%. It met our marks on 6 bond lengths in graphene's holes (1.2% off on average; 4 are EXAFS fits of N-doped carbon powders) and on adatoms' sites and magnetism (5 of 6 right, but not Co's site).", "known_errors": "The search can miss a lower path or minimum. A second one, with other random starts and twice the effort, moved 5 of 58 random cases' barriers by over 0.1 eV: one down by 0.4 eV (53%), and four up by 8 to 14%. Another learned potential led DFT to a barrier over 0.1 eV lower in 2 of 27 (by 4 to 5%), and to such a deeper minimum in 1 of 28 (by 7% of its binding). Cells about twice as large moved 10 barriers by 0.05 eV on average (1.5% of their mean, but 45% of the smallest), and their binding energies by up to 7%, though the cases that depend most on the k-mesh weren't among them. In 4 cases VASP, on the same structures, differed by up to 0.02 eV in the barrier (at most 8%) and up to 0.13 eV in the binding energy (29% of that one).", "definitions": "A minimum counts if the guest has pulled none of the sheet's atoms from its place and lies within 4.3 Å of the defect's axis, or else only where no other was found. A landing is the lowest such one that an atom dropped from that side relaxed into, which can lie within the sheet, or at which the proposed paths stopped at over 2.1 Å from the middle on that side, if the way from there has the same top. A barrier is the path's top over that landing, so it leaves out the energy to get away again afterwards. The binding energy is the free atom's and the empty sheet's, less that of the deepest minimum that counts, which needn't lie on the path. A height is over the sheet's middle plane, as that lies about the atom. The solid metal is Mn started in its antiferromagnetic γ form, which in r²SCAN+rVV10 slides to bcc.", "doubts": ["Some of these results are doubtful; see the notes after them."], "empty_sheet": {"cell": "Hf16Se30", "unstrained_lattice_constant_A": 3.755, "faces_are_alike": true, "widest_straight_channel_radius_to_the_nuclei_A": 2.28, "cell_moment_muB": {"r²SCAN+rVV10": 2.0, "HSE06+rVV10": 2.0, "rev-vdW-DF2": 2.0, "RPBE": 2.0}, "about_the_moments": "On the finer k-mesh r²SCAN+rVV10 gives the cell 1.78 μB, so these moments, and the splitting of any levels, come partly from the coarser one.", "highest_filled_and_lowest_empty_level_from_the_upper_vacuum_eV": {"r²SCAN+rVV10": [-4.89, -4.8], "HSE06+rVV10": [-4.94, -4.68]}, "about": "This is the lowest form that was found from starts near the plain cut. One whose atoms have hopped to other sites could be lower.", "largest_move_as_the_opening_relaxed_A": 0.4}, "free_atom_moment_muB": {"r²SCAN+rVV10": 5.0, "HSE06+rVV10": 5.0, "rev-vdW-DF2": 5.0, "RPBE": 5.0}, "outcome": "In r²SCAN+rVV10 the cell's moment is 3 μB at the upper landing and 1 at the top, so the barrier assumes that the spin changes freely on the way.", "energies": {"barrier_from_above_eV": {"r²SCAN+rVV10": 1.43, "HSE06+rVV10": 1.38, "rev-vdW-DF2": 1.1, "RPBE": 1.25}, "binding_energy_eV": {"r²SCAN+rVV10": 2.86, "HSE06+rVV10": 2.4, "rev-vdW-DF2": 2.87, "RPBE": 2.38}, "top_over_the_free_atom_eV": {"r²SCAN+rVV10": -1.44, "HSE06+rVV10": -1.02, "rev-vdW-DF2": -1.77, "RPBE": -1.13}, "deepest_minimum_over_the_solid_metal_eV": {"r²SCAN+rVV10": 0.59}, "top_over_the_solid_metal_eV": {"r²SCAN+rVV10": 2.02}, "deepest_minimum_over_an_adatom_on_the_perfect_sheet_eV": {"r²SCAN+rVV10": -0.79, "HSE06+rVV10": -0.73, "rev-vdW-DF2": -0.57, "RPBE": -0.57}, "top_over_an_adatom_on_the_perfect_sheet_eV": {"r²SCAN+rVV10": 0.64, "HSE06+rVV10": 0.65, "rev-vdW-DF2": 0.52, "RPBE": 0.68}}, "agreement": {"barrier_from_above": "The 4 functionals span 0.33 eV (23% of r²SCAN+rVV10's value), and agree on the sign.", "binding_energy": "The 4 functionals span 0.49 eV (17% of r²SCAN+rVV10's value), and agree on the sign.", "top_over_the_free_atom": "The 4 functionals span 0.75 eV (52% of r²SCAN+rVV10's value), and agree on the sign."}, "rates": {"about": "log₁₀ of the passages a second of an atom at the upper landing, by Arrhenius's law with an assumed, and not calculated, attempt frequency of 10¹³ per second. It leaves out getting away on the far side, and the atom's leaving by easier ways.", "at_100_C": {"r²SCAN+rVV10": -6.3, "HSE06+rVV10": -5.6, "rev-vdW-DF2": -1.9, "RPBE": -3.9, "spread_in_decades": 4.5}, "at_400_C": {"r²SCAN+rVV10": 2.3, "HSE06+rVV10": 2.7, "rev-vdW-DF2": 4.8, "RPBE": 3.6, "spread_in_decades": 2.5}}, "landing_from_above": {"height_A": 1.62, "nearest_neighbours_A": {"Se": [2.48, 2.48], "Hf": [2.79, 2.79]}, "guest_hirshfeld_moment_muB": 4.03, "guest_bader_charge_e": 0.09, "largest_move_of_a_sheet_atom_A": 0.14, "cell_moment_muB": {"r²SCAN+rVV10": 3.0, "HSE06+rVV10": 3.0, "rev-vdW-DF2": 3.0, "RPBE": 3.0}, "highest_filled_and_lowest_empty_level_from_the_upper_vacuum_eV": {"r²SCAN+rVV10": [-4.76, -4.65], "HSE06+rVV10": [-4.79, -4.53]}}, "top_of_the_path": {"height_A": 0.03, "nearest_neighbours_A": {"Se": [2.54, 2.59, 2.73], "Hf": [2.82, 2.88, 2.93]}, "guest_hirshfeld_moment_muB": 3.54, "guest_bader_charge_e": 0.37, "sheet_bonds_made": ["Hf–Se from 4.34 to 3.07 Å"], "largest_move_of_a_sheet_atom_A": 1.22, "cell_moment_muB": {"r²SCAN+rVV10": 3.0, "HSE06+rVV10": 3.0, "rev-vdW-DF2": 3.0, "RPBE": 1.0}, "about_the_moments": "On the finer k-mesh r²SCAN+rVV10 gives the cell 2.12 μB, so these moments, and the splitting of any levels, come partly from the coarser one.", "highest_filled_and_lowest_empty_level_from_the_upper_vacuum_eV": {"r²SCAN+rVV10": [-4.9, -4.75], "HSE06+rVV10": [-4.97, -4.63]}, "energy_of_bending_the_sheet_alone_eV": 0.94}, "path": {"about": "From above to below, in r²SCAN+rVV10, without the finer mesh. Energies count from the landing from above, and the images' include the smearing's entropy.", "steps": [{"minimum_eV": 0.0, "height_A": 1.62, "nearest_neighbours_A": {"Se": [2.48, 2.48], "Hf": [2.79, 2.79]}}, {"hop": "climbed", "top_eV": 1.32, "images_height_A": [1.62, 1.3, 0.8, 1.06, 0.76, 0.03, -1.18, -1.66, -1.61], "images_eV": [0.0, 0.67, 1.11, 0.62, 0.95, 1.32, 0.97, 0.41, 0.0], "images_cell_moment_muB": [3.0, 3.0, 3.0, 3.0, 1.0, 1.0, 3.0, 3.0, 3.0], "its_dips_relaxed": [{"minimum_eV": 0.4, "height_A": 1.65, "nearest_neighbours_A": {"Se": [2.33, 2.37, 2.4], "Hf": [2.76, 2.76, 2.89]}}]}, {"minimum_eV": 0.0, "height_A": -1.62, "nearest_neighbours_A": {"Se": [2.48, 2.48], "Hf": [2.79, 2.79]}}], "crosses_this_far_from_the_axis_A": 0.7, "higher_paths_tops_eV": [1.48]}, "structures": {"about": "Cartesian positions in Å, from r²SCAN+rVV10, of the guest and of 24 of the sheet's atoms about its way.", "cell": [[15.019, 0.0, 0.0], [-7.51, 13.007, 0.0], [0.0, 0.0, 17.0]], "empty": ["Hf -1.10 1.91 0.00", "Hf -2.87 4.96 0.00", "Se -0.92 3.84 1.60", "Se -2.86 2.72 -1.60", "Hf 2.87 -4.96 0.00", "Hf 1.10 -1.91 0.00", "Se 2.86 -2.72 1.60", "Se 0.92 -3.84 -1.60", "Hf 3.10 1.79 -0.24", "Se 4.64 0.57 1.47", "Se 2.68 -0.51 -1.49", "Hf 0.95 4.90 -0.06", "Se 2.81 3.73 1.47", "Se 0.90 2.58 -1.49", "Hf 4.72 -1.63 -0.06", "Se -4.85 -2.80 1.69", "Hf -4.72 1.63 0.06", "Se -2.68 0.51 1.49", "Se -4.64 -0.57 -1.47", "Se -4.67 3.80 1.60", "Hf -0.95 -4.90 0.06", "Hf -3.10 -1.79 0.24", "Se -0.90 -2.58 1.49", "Se -2.81 -3.73 -1.48"], "landing_from_above": ["Mn -0.39 -0.23 1.62", "Hf -1.00 1.90 -0.07", "Hf -2.88 4.94 -0.02", "Se -0.91 3.82 1.57", "Se -2.91 2.72 -1.59", "Hf 2.84 -4.96 -0.02", "Hf 1.15 -1.82 -0.07", "Se 2.86 -2.69 1.57", "Se 0.90 -3.87 -1.59", "Hf 2.99 1.72 -0.20", "Se 4.61 0.55 1.49", "Se 2.76 -0.53 -1.60", "Hf 0.95 4.93 -0.08", "Se 2.78 3.72 1.49", "Se 0.92 2.65 -1.60", "Hf 4.75 -1.64 -0.08", "Se -4.83 -2.79 1.74", "Hf -4.70 1.63 0.04", "Se -2.74 0.58 1.57", "Se -4.61 -0.58 -1.46", "Se -4.67 3.80 1.60", "Hf -0.93 -4.89 0.04", "Hf -3.06 -1.77 0.30", "Se -0.87 -2.66 1.57", "Se -2.81 -3.70 -1.46"], "top_of_the_path": ["Mn -0.72 -0.06 0.15", "Hf -1.79 2.55 0.76", "Hf -2.87 5.20 0.01", "Se -1.02 4.49 2.16", "Se -2.90 2.86 -1.53", "Hf 2.93 -4.98 -0.15", "Hf 1.24 -2.02 -0.34", "Se 2.88 -2.70 1.44", "Se 0.94 -4.02 -1.85", "Hf 3.09 1.67 -0.01", "Se 4.72 0.49 1.52", "Se 2.81 -0.43 -1.62", "Hf 0.86 4.90 0.38", "Se 2.90 3.71 1.67", "Se 0.47 2.11 -0.45", "Hf 4.79 -1.66 -0.17", "Se -4.76 -2.78 1.51", "Hf -4.77 1.55 -0.18", "Se -2.89 0.36 1.52", "Se -4.60 -0.58 -1.72", "Se -4.54 3.69 1.52", "Hf -0.88 -4.93 -0.11", "Hf -3.02 -1.85 -0.08", "Se -0.80 -2.55 1.25", "Se -2.81 -3.89 -1.66"]}, "notes_on_the_results": {"doubts": ["The top is a crossing of two electronic states, and not a smooth saddle. Other functionals would put that crossing elsewhere, so their single points there are probably too low."]}, "run_times": ["relaxation with r²SCAN+rVV10 in our DFT code (3 atoms): 8 s on 8 vCPUs (AMD EPYC).", "starting structures, relaxed by the learned potential PET-MAD-S 1.6 (46 atoms): 51 s on 4 vCPUs (AMD EPYC).", "r²SCAN+rVV10 relaxations in our DFT code, with searches for lower electronic states, 27 runs (46 to 47 atoms): 120 to 1,387 s each on 16 vCPUs (AMD EPYC, AMD EPYC 9755, Intel Xeon).", "a search for resting places and paths, by the learned potential PET-MAD-S 1.6 (47 atoms): 419 s on 8 vCPUs (AMD EPYC).", "r²SCAN+rVV10 climbing elastic band in our DFT code, with a search for lower electronic states at its top, 2 runs (47 atoms): 1,734 to 8,254 s each on 16 vCPUs (AMD EPYC, Intel Xeon).", "single points in our DFT code, with searches for lower electronic states, by r²SCAN+rVV10, rev-vdW-DF2, RPBE, 4 runs (1 to 47 atoms): 38 to 1,892 s each on 16 vCPUs (AMD EPYC, Intel Xeon).", "HSE06+rVV10 single point in our DFT code, started from r²SCAN+rVV10's, with searches for lower electronic states, 2 runs (47 atoms): 54 to 81 s each on one H100.", "single points in our DFT code, with searches for lower electronic states, by r²SCAN+rVV10 (46 atoms): 217 s on 16 vCPUs (AMD EPYC).", "HSE06+rVV10 single point in our DFT code, started from r²SCAN+rVV10's, with searches for lower electronic states, 2 runs (1 to 46 atoms): 14 to 53 s each on one H200.", "r²SCAN+rVV10 relaxation of the solid metal in our DFT code (2 atoms): 13 s on 8 vCPUs (AMD EPYC)."]}